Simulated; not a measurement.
{"formula": "Ca2Mg3Rh", "space_group": "R-3m", "property": "Bader charges", "method": {"name": "r²SCAN, with Bader's analysis of the density", "program": "our DFT code", "known_error": "In our tests on over 100 crystals, our DFT code's and VASP's mean charges of an element differed by 0.01 e in the median, and by about 0.3 e at most, in perchlorates, where our DFT code's match a calculation with all the electrons."}, "notes": ["A Bader charge is not an oxidation state: in a salt it's usually smaller, and in an alloy it also counts how the atoms share the space.", "Our own script averages the atoms' charges, and gives any maximum of the density on a bond between two like atoms of a non-metal or metalloid to those atoms.", "The remaining notes are on the crystal's structure and ground state.", "r²SCAN can give a metal moments that are too large, or that the real one lacks, and can choose the wrong order."], "caution": "Some of these results are doubtful; see the notes after them.", "structure": {"cell": {"a": 5.993, "c": 13.755}, "sites": [["Ca", "6c", 0, 0, 0.3721], ["Mg", "9d", 0.5, 0, 0.5], ["Rh", "3a", 0, 0, 0]], "relaxed_in": "r²SCAN", "starting_structure": "a calculated one from the Alexandria database"}, "values": {"mean_charges_e": null}, "ground_state": {"method": "r²SCAN", "program": "our DFT code", "energy_above_hull_meV_per_atom": 98, "magnetic_order": "ferromagnetic"}, "notes_on_the_results": {"notes": ["A run for this analysis departs from the ground state's: a moment differs by 1.06 μB. So one of the two isn't converged, or they are in different states. For that reason its figures, which follow, don't count as the crystal's values.", "Bader charges, in e, as each element's mean: Ca +1.24, Mg +0.70 and Rh −4.59.", "The atoms' regions have mean volumes, in Å³, of: Ca 16.5, Mg 15.7 and Rh 62.6.", "The remaining notes are on the crystal's structure and ground state.", "The ground state leaves out spin–orbit coupling, which is strong on Rh, and can change or remove the moments, and with them the order and any gap."]}, "run_times": {"this_property": ["Our DFT code, r²SCAN single point with Bader charges, 2 runs (6 atoms, 676 k-points, spin-polarised): 50 to 57 s each on 4 vCPUs (AMD EPYC)."]}}